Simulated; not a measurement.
{"formula": "Ba2MnSi2O7", "space_group": "P4_2/mnm", "property": "orbital make-up of the electronic states", "method": {"name": "r²SCAN+U (U = 1.7 eV on Mn), with Löwdin's projections of the states", "program": "our DFT code", "known_error": "In our tests on eleven compounds of Cr to Ni, VASP's U, which acts on other orbitals than our DFT code's, gave the d states 1 to 9 points more of the valence edge, in one made the lowest empty state another band's, and moved the d states' centre up by up to 0.4 eV and the anion's p down by up to 0.6 in the five where those were compared, while another choice of orbitals often changes a share by 10 to 60% of itself."}, "notes": ["Our DFT code projects the states on free atoms' orbitals, made orthogonal by Löwdin's method, and our own script averages over energy, so counts and shares are approximate.", "A shell's centre is the mean energy of the middle 80% of its filled states, over all its element's atoms, and its marks are the means around their 10% and 90% points. Its count includes its share of the bonds, so a formally empty shell has one too.", "What a shell has below the lowest energy that is counted, as in the 2s bands of N, O and F, is left out, so its count can be short.", "Energies are from the valence-band top, and states are counted down to −12 eV, or −17 for Ba 5p. A shell may have gaps between its marks, so its centre is a mean and needn't be a level. Weight in a distant band can pull a mark far out, and the centre too.", "The U lowers the filled states of the shell that it acts on and raises the empty ones, so these figures depend on its size.", "The shares of the highest filled and the lowest empty state are means over any states that are degenerate with them. Those within 0.3 eV can differ, since a flatter band nearby can outweigh that state.", "The empty d shell of Ba is projected on for the shares, and not for the counts.", "The d shell of Ba is wide enough to take in part of the neighbours' states, so its weight in the filled states can be too high.", "These states are calculated without spin–orbit coupling, which would split Ba 5p.", "The remaining notes are on the crystal's structure and ground state.", "In our tests on oxides of divalent Mn or Ni, the gap in r²SCAN with a U was mostly too narrow, by up to 1.8 eV.", "r²SCAN+U can choose the wrong magnetic order, or give one to a crystal that really has none."], "caution": "Some of these results are doubtful; see the notes after them.", "values": {"filled_shells": {"Ba 5p": {"electrons_per_atom": 5.9, "centre_eV": -11.24, "lower_mark_eV": -11.5, "upper_mark_eV": -10.1}, "Mn 3d": {"electrons_per_atom": 5.2, "centre_eV": -1.86, "lower_mark_eV": -4.4, "upper_mark_eV": -0.2}, "Si 3p": {"electrons_per_atom": 0.9, "centre_eV": -4.67, "lower_mark_eV": -7.2, "upper_mark_eV": -2.6}, "O 2p": {"electrons_per_atom": 5.3, "centre_eV": -3.16, "lower_mark_eV": -6.0, "upper_mark_eV": -1.4}}, "shares_within_0.3_eV_of_the_valence_band_top_percent": {"Mn 3d": 52, "O 2p": 42, "Ba 5d": 2, "Si 3p": 1, "the rest": 3}, "shares_within_0.3_eV_of_the_conduction_band_bottom_percent": {"Ba 5d": 15, "O 2p": 4, "Mn 3d": 2, "the rest": 79}, "shares_of_the_highest_filled_state_percent": {"Mn 3d": 53, "O 2p": 42, "Si 3p": 1, "Ba 5d": 1, "the rest": 4}, "shares_of_the_lowest_empty_state_percent": {"Ba 5d": 11, "O 2p": 2, "Mn 3d": 2, "the rest": 85}}, "structure": {"cell": {"a": 8.28, "c": 10.96}, "sites": [["Ba", "4f", 0.156, 0.156, 0], ["Ba", "4g", 0.3186, 0.6814, 0], ["Mn", "4d", 0, 0.5, 0.25], ["Si", "8j", 0.3652, 0.3652, 0.2162], ["O", "4e", 0, 0, 0.3342], ["O", "8j", 0.3641, 0.3641, 0.3626], ["O", "16k", 0.0779, 0.6968, 0.3482]], "relaxed_in": "r²SCAN+U (U = 1.7 eV on Mn)", "starting_structure": "a calculated one from the Open Quantum Materials Database"}, "ground_state": {"method": "r²SCAN+U", "program": "our DFT code", "energy_above_hull_meV_per_atom": 7, "magnetic_order": "antiferromagnetic"}, "notes_on_the_results": {"notes": ["The highest energy at which Ba 5p holds most of the states is −10.87 eV, and the next band begins 2.40 eV above that.", "The rest of the states lies in shells that aren't named, such as most elements' outer s, or in no orbital, as between the atoms. At the conduction-band bottom it is so large that the named shells are a poor description. Most metals' empty p shells aren't projected on, so their neighbours' counts and shares take in part of that weight.", "The remaining notes are on the crystal's structure and ground state.", "The crystal lies 7 meV per atom above another structure of this formula, one from OQMD in space group P-42_1m."]}, "run_times": {"this_property": ["Our DFT code, r²SCAN+U single point with density of states, 2 runs (48 atoms, 3×3×3 k-mesh, 245-point k-mesh for the density of states, spin-polarised): 3.7 to 3.9 min each on 16 vCPUs (AMD EPYC).", "Of these, the runs added for the analysis of the shells (methods run: r²SCAN+U) used 63 vCPU-minutes.", "Of these, the runs added for the analysis of the band edges (methods run: r²SCAN+U) used 60 vCPU-minutes.", "A calculation may also rest on runs that weren't added for it."]}}